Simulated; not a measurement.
{"formula": "Y6CoPt2", "space_group": "P2_1/c", "property": "relaxed structure and formation energy", "method": {"name": "r²SCAN", "program": "dft", "known_error": "On alloys and other crystals with few anions or none in our tests, it missed measured formation enthalpies by 0.05 eV per atom and volumes by 1.5% on average. Its competing phases and elements may have used any of our builds. Put on one zero, their energies agreed within 0.13 meV per atom in nine of ten, but about one magnetic run in fifty ended in another state."}, "notes": ["A learned potential took the relaxation's first steps, and DFT finished it. No distortion of lower symmetry was looked for, except any that an order of spins or orbitals brings, so the crystal may be unstable against one.", "The values with spin–orbit coupling rest on a further run, with no atom moved. All the others leave it out.", "The hull is built from a list of measured and predicted phases of these elements, in the same method. Most of those were relaxed by a learned potential and then loosely by DFT, which in a few left the potential's cell as it was.", "In our tests the cohesive energies of 22 transition metals missed by 0.4 eV per atom on average, and a compound carries its elements' errors in proportion.", "The states at the Fermi level are averaged over about 0.1 eV.", "A label such as Y1 counts that element's sites, in the structure's order.", "The formation energy is relative to hcp Y (ferromagnetic in r²SCAN, unlike the real metal; the moments lower that metal by about 40 meV per Y atom), ferromagnetic fcc Co (lower in r²SCAN than its usual form) and fcc Pt.", "Our list of phases has no other structure of this formula, so none was compared.", "r²SCAN puts the magnetic metals Cr, Fe and Co too low in energy beside many of their compounds, so one that has been made can seem unstable, most of all where that element is among its competing phases. In our tests, the formation energies of CoSb, Co₂P, Zr₂Co, HfCo₂, FeGe, FeSi and Cr₃Si lay about 0.1 to 0.2 eV per atom above measured ones, but those of Pt's alloys with Cr or Fe (CrPt₃, FePt, FePt₃ and Fe₃Pt) lay about as far below."], "values": {"formation_energy_eV_per_atom": -0.631, "energy_above_hull_meV_per_atom": 63, "cohesive_energy_eV_per_atom": 5.17, "band_gap_eV": 0.0, "states_at_fermi_level_per_eV_per_atom": 0.81, "unenhanced_sommerfeld_coefficient_mJ_per_K2_per_mol_of_atoms": 1.91, "density_g_per_cm3": 6.98, "volume_Å3_per_atom": 25.97, "magnetic_order": "none", "formation_energy_with_spin_orbit_eV_per_atom": -0.623, "band_gap_with_spin_orbit_eV": 0.0, "states_at_fermi_level_with_spin_orbit_per_eV_per_atom": 0.78, "dimensions_of_bonding": 3, "is_polar": false, "nearest_neighbours_Å": {"Y–Co": 2.59, "Y–Pt": 2.82}, "neighbours": {"Y1": "1 Co at 2.65 Å, 3 Pt (1 at 2.90, 1 at 2.99 and 1 at 3.34 Å) and 10 Y at 3.58 to 3.84 Å", "Y2": "1 Co at 2.59 Å, 3 Pt (1 at 2.89, 1 at 2.97 and 1 at 3.57 Å) and 10 Y at 3.58 to 3.84 Å", "Y3": "1 Co at 2.66 Å, 2 Pt at 2.82 and 2.88 Å and 10 Y at 3.67 to 3.89 Å", "Co": "6 Y (2 at 2.59, 2 at 2.65 and 2 at 2.66 Å) [octahedron]", "Pt": "8 Y at 2.82 to 3.57 Å"}, "shortest_distances_of_other_pairs_Å": {"Co–Pt": 3.67}, "lowest_mixture_of_other_formulas": [{"formula": "Y3Pt", "space_group": "Pnma", "share_of_atoms": 0.444, "formation_energy_eV_per_atom": -0.756, "structure_is_from": "the Materials Project"}, {"formula": "Y2Pt", "space_group": "Pnma", "share_of_atoms": 0.333, "formation_energy_eV_per_atom": -0.998, "structure_is_from": "the Materials Project"}, {"formula": "YCo", "space_group": "R-3m", "share_of_atoms": 0.222, "formation_energy_eV_per_atom": -0.116, "structure_is_from": "the Materials Project"}], "energy_above_that_mixture_meV_per_atom": 63}, "structure": {"cell": {"a": 6.578, "b": 7.27, "c": 11.666, "beta": 123.08}, "sites": [["Y", "4e", 0.1106, 0.1818, 0.4357], ["Y", "4e", 0.2608, 0.6733, 0.4301], ["Y", "4e", 0.3941, 0.0379, 0.2502], ["Co", "2a", 0, 0, 0], ["Pt", "4e", 0.1939, 0.1147, 0.7417]], "relaxed_in": "r²SCAN", "before_relaxation": {"source": "a calculated one from the Alexandria database", "space_group": "P2_1/c", "cell": {"a": 6.584, "b": 7.312, "c": 11.705, "beta": 123.5}, "sites": [["Y", "4e", 0.1094, 0.1816, 0.4357], ["Y", "4e", 0.2657, 0.6764, 0.4324], ["Y", "4e", 0.3947, 0.036, 0.2512], ["Co", "2a", 0, 0, 0], ["Pt", "4e", 0.1951, 0.1153, 0.7456]]}}, "notes_on_the_results": {"notes": ["No lower state came from starting with parallel or opposed spins."]}, "run_times": {"relaxation_and_ground_state": ["The learned potential PET-OMat, first guess at the structure, which DFT may not use (18 atoms): 14 s on 4 vCPUs (AMD EPYC).", "r²SCAN single point (18 atoms, 24 k-points, spin-polarised): 1.7 min on 4 vCPUs (Intel Xeon).", "r²SCAN single point, 23 runs (18 atoms): from 18 s (96 k-points, light settings) to 93 s (96 k-points, spin-polarised, light settings) on 16 vCPUs, summing to 19 min.", "r²SCAN relaxation (18 atoms, 90 k-points, 6 steps): 22 s on 16 vCPUs (AMD EPYC).", "r²SCAN single point with band energies (18 atoms, 96 k-points, bands at 158 k-points): 26 s on 16 vCPUs (AMD EPYC).", "r²SCAN single point with density of states (18 atoms, 54 k-points, 432-point k-mesh for the density of states): 27 s on 16 vCPUs (AMD EPYC).", "r²SCAN+SOC single point with density of states (18 atoms, 54 k-points, 432-point k-mesh for the density of states): 1.7 min on 16 vCPUs (AMD EPYC).", "Together these used 5.9 vCPU-hours."]}}